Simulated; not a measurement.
{"formula": "AgScP2S6", "space_group": "P-31c", "property": "point defect", "of": {"defect": "N on S's site"}, "method": {"name": "r²SCAN+rVV10 supercell at one k-point, searched from several starting structures in PBEsol, corrected for its size, and set against HSE06's band edges", "program": "VASP 6.6.1, with our DFT code for the band edges and the permittivity, and pydefect 0.10.1 for the correction", "known_error": "Twenty-four acceptors' levels were 0.26 eV from measured ones on average, and mostly too deep, and localised holes were up to 0.8 eV too deep; formation energies were 0.5 eV off for Schottky and Frenkel pairs, nearly all in halides, and a like calculation of neutral oxygen vacancies was 0.8 eV off."}, "notes": ["Charges from +1 to −1 were calculated, in a supercell of 60 atoms whose images lie 10.7 Å apart. There, at one mean-value k-point, away from Γ, VASP relaxed seven defect structures with PBEsol, and then, with r²SCAN+rVV10, the best at each charge that the defect held. A relaxation stops, often at its first step in the second functional, once it is predicted to gain under 4 meV more in the first or 8 meV in the second, and that gain is counted. One that runs out of steps may have up to 50 meV left. The size correction (after Kumagai and Oba) uses a static permittivity of 5.4 to 12.4 by axis.", "N₂ is taken as no richer than at 1000 K and 1 bar, and all else is at 0 K.", "The remaining notes are on the crystal's structure and ground state.", "r²SCAN+rVV10 puts Cu's and Ag's filled d levels too high, so such a compound's gap is typically 0.6 to 1.1 eV too narrow, and can close."], "caution": "Some of these results are doubtful; see the notes after them.", "values": {"host_band_gap_eV": 2.96, "stable_charges": [0, -1], "further_charges_may_be_stable": true, "transition_levels": [{"charges": "0/-1", "above_valence_band_eV": 0.87, "below_conduction_band_eV": 2.09, "kind": "hole localised at the defect"}], "formation_energy_with_fermi_level_at_valence_band_top_eV": {"0": 2.12, "-1": 2.98}, "formation_energy_with_fermi_level_in_mid_gap_eV": 1.5, "growth_for_these_energies": {"favours_the_defect": "most", "chemical_potentials_from_elements_at_0_K_eV": {"N": -1.03, "S": -0.5}, "in_equilibrium_with": ["N₂ gas at 1000 K and 1 bar", "solid AgP₂ from the Materials Project", "solid Sc₂S₃ from the Materials Project"]}, "unpaired_electrons": {"0": 1, "-1": 0}}, "structure": {"cell": {"a": 6.163, "c": 12.914}, "sites": [["Ag", "2c", "1/3", "2/3", 0.25], ["Sc", "2a", 0, 0, 0.25], ["P", "4f", "1/3", "2/3", 0.6644], ["S", "12i", 0.0303, 0.3383, 0.6209]], "relaxed_in": "r²SCAN+rVV10", "starting_structure": "a measured one from the Crystallography Open Database"}, "ground_state": {"method": "r²SCAN+rVV10", "program": "our DFT code", "energy_above_hull_meV_per_atom": 0, "magnetic_order": "none"}, "notes_on_the_results": {"notes": ["Aligned by the mean electrostatic potential, HSE06's valence-band top lies 0.46 eV below r²SCAN+rVV10's, and its conduction-band bottom 0.35 eV above r²SCAN+rVV10's, whose gap is 2.16 eV with the supercell's settings. Unless it is said below, a deep level stays put while those edges move, so its depth changes by that edge's shift.", "At the level (0/−1) the hole is localised on a single Ag (one with 6 S neighbours). Its energy is taken from the orbital that it empties, in the distorted cell with that orbital filled, since r²SCAN would spread it out, and moves with the valence-band top from r²SCAN to HSE06. In our tests holes that spread this far over their neighbours came out 0.2 to 0.3 eV too deep in a cell of the usual size. It isn't known whether the defect can turn positive, since no starting structure put a second hole into the first one's distortion.", "At a charge of −1, it has 1 P at 1.58 Å, where S had 1 P at 2.03 Å, and lies 0.5 Å off the site, and one Ag atom has moved 1.1 Å towards the defect's site. At a charge of 0 the defect has the localised hole. 43% of its orbital is on one Ag, with 44% in all on four S nearby. The Ag's 6 bonds to S, of 2.69 to 2.95 Å, change by between −0.33 and +0.21 Å. The Ag moves 0.21 Å relative to those neighbours.", "The following capture's numbers are only for information, and aren't settled, since the carrier is loosely trapped, and in GaN such a one's emission came out 0.8 eV too low. At a charge of 0 the defect can capture an electron from the conduction-band bottom, which frees 2.09 eV. The atoms then move, by 3.9 amu^½ Å in mass-weighted distance, and give 0.41 eV to phonons, so the emission peaks at 1.68 eV. Of that relaxation, 0.15 eV is the correction for the cell's size, mostly for the ions' polarisation beyond it. The motion and its forces are only those within the cell. By the forces that set off that motion, the phonons' mean energy is 37 meV, and so the Huang–Rhys factor is 11. That makes the band 0.29 eV wide at half its height in the cold, and 0.37 eV at 300 K. The two states' parabolas cross 1.7 eV up, which is the classical barrier to capture without light. Any error in HSE06's gap passes into these energies.", "By this method a hole also traps itself in the perfect crystal, by perhaps 0.20 eV, so no more than the rest of its depth binds it to the defect.", "Only the nearest neighbours are listed, so longer bonds may be left out. HSE06 often makes so wide a gap too narrow, by a few tenths of an eV or, in the widest, by over 2 eV, so levels may lie further from one edge or both than is given, and one just inside the true gap may be missed. The edges' error also passes into the formation energies of charged states, and of those with a shallow or localised carrier."]}, "run_times": {"this_property": ["Our DFT code, r²SCAN single point, 2 runs (20 atoms): 9 s (32 k-points) and 14 s (108 k-points) on 4 vCPUs (AMD EPYC).", "Our DFT code, r²SCAN single point with band energies, 3 runs (20 atoms, 32 k-points): from 7 s (bands at 31 k-points) to 9 s (bands at 26 k-points) on 16 vCPUs (AMD EPYC), summing to 24 s.", "Our DFT code, r²SCAN single point with band energies (20 atoms, 75 k-points, bands at 4 k-points): 10 s on 4 vCPUs (AMD EPYC).", "Our DFT code, HSE06 single point with band energies (20 atoms, 32 k-points, bands at 4 k-points): 1.7 min on 16 vCPUs (AMD EPYC).", "Our DFT code, r²SCAN DFPT Γ-point phonons, permittivity and Born charges with their ground state (20 atoms, 48 k-points, further k-points of its own for the field's response): 64 s on 16 vCPUs (AMD EPYC).", "pydefect, finite-size charge corrections, 23 runs: 2 to 5 s each on 4 vCPUs (AMD EPYC), summing to 79 s.", "Its runs, timed or not, include those on the perfect crystal, and any on an element, but not those behind its hull of competing phases."]}}